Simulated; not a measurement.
{"formula": "In2SiS3", "space_group": "P-1", "property": "band gap under pressure", "method": {"name": "r²SCAN+rVV10, from cells of slightly less and more volume with the shape and atoms relaxed, at 0 K", "program": "dft", "known_error": "In our tests of r²SCAN on nine mostly stiff crystals without moments, the gap's dE/d ln V was on average 1.0 eV from the measured one and its dE/dP 7 meV per GPa, though a soft crystal's error per GPa can be many times that."}, "caution": "The crystal's structure or ground state is in some doubt; see the notes after the results.", "values": {"gap_slope_with_pressure_meV_per_GPa": -214, "gap_slope_with_log_volume_eV": 3.81, "least_direct_gap_slope_with_log_volume_eV": 3.65, "hydrostatic_bulk_modulus_GPa": 17.8}, "structure": {"cell": {"a": 6.379, "b": 6.73, "c": 8.462, "alpha": 107.47, "beta": 94.14, "gamma": 116.65}, "sites": [["In", "2i", 0.0952, 0.361, 0.1767], ["In", "2i", 0.3612, 0.2504, 0.5639], ["Si", "2i", 0.4534, 0.0316, 0.1673], ["S", "2i", 0.1092, 0.9488, 0.2095], ["S", "2i", 0.279, 0.8249, 0.6094], ["S", "2i", 0.4385, 0.728, 0.9718]], "relaxed_in": "r²SCAN+rVV10", "starting_structure": "a guess, made by putting other elements into another crystal's structure, and relaxing or resizing it with learned potentials"}, "ground_state": {"method": "r²SCAN+rVV10", "program": "dft", "energy_above_hull_meV_per_atom": 83, "band_gap_eV": 0.8, "magnetic_order": "none"}, "notes_on_the_results": {"notes": ["With 2% less and more volume (steps of 0.02 in ln V), and the shape and atoms relaxed, the pressure changes by +0.38 and −0.33 GPa, which is a bulk modulus of 17.8 GPa. Each 1% of volume changes a by 0.36%, b by 0.39% and c by 0.15%, and the angles too.", "The r²SCAN+rVV10 gap changes by −75 meV when squeezed and by +78 meV when stretched, so dE/d ln V is 3.81 eV and dE/dP is −214.4 meV per GPa.", "The least direct gap changes by −71 meV when squeezed and by +75 meV when stretched, so its dE/d ln V is 3.65 eV and its dE/dP is −205.3 meV per GPa.", "The remaining notes are on the crystal's structure and ground state.", "The crystal's strongest bonds, judged by their lengths, formed layers before its relaxation, and now form a three-dimensional network.", "At its size, the gap in r²SCAN+rVV10 is typically 20 to 40% too narrow, by our tests, and can be under half the real one."]}, "run_times": {"this_property": ["r²SCAN+rVV10 relaxation in a fixed cell, 11 runs (12 atoms, 144 k-points): from 11 s (1 step) to 38 s (7 steps) on 16 vCPUs (AMD EPYC), summing to 5.0 min.", "r²SCAN+rVV10 single point with band energies, 3 runs (12 atoms, 90 k-points, bands at 73 k-points): 10 to 14 s each on 16 vCPUs (AMD EPYC), summing to 36 s.", "Together these used 90 vCPU-minutes."]}}